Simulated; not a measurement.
{"formula": "NbMoRhIr", "space_group": "Pmmm", "property": "electric field gradients and quadrupole couplings", "method": {"name": "r²SCAN", "program": "dft", "known_error": "These runs use's own PAW data, which differ from the ground state's."}, "notes": ["The gradients are for atoms at rest. Vzz is the tensor's principal value of largest size. A coupling is the size of eQVzz/h, for the isotope's tabulated quadrupole moment Q (Stone, IAEA, INDC(NDS)-0833, 2021).", "Spin–orbit coupling is left out, which can move the gradients at and beside Ir. In our tests it moved some heavy elements' by next to nothing, and Bi's in Bi₂Se₃ by over half."], "caution": "Some of these results are doubtful; see the notes after them.", "values": {"sites": {"Nb": {"Vzz_1e21_V_per_m2": 1.3, "asymmetry": 0.97, "isotope": "93Nb", "quadrupole_coupling_size_MHz": 10.1, "highest_NQR_line_MHz": 1.54}, "Mo": {"Vzz_1e21_V_per_m2": -1.45, "asymmetry": 0.0, "isotope": "95Mo", "quadrupole_coupling_size_MHz": 0.774, "highest_NQR_line_MHz": 0.232}, "Rh": {"Vzz_1e21_V_per_m2": 2.43, "asymmetry": 0.56}, "Ir": {"Vzz_1e21_V_per_m2": -2.25, "asymmetry": 0.52, "Vzz_axis": "along b", "isotope": "191Ir", "quadrupole_coupling_size_MHz": 44.4, "highest_NQR_line_MHz": 23.2}}}, "structure": {"cell": {"a": 3.892, "b": 3.932, "c": 3.959}, "sites": [["Nb", "1a", 0, 0, 0], ["Mo", "1g", 0, 0.5, 0.5], ["Rh", "1f", 0.5, 0.5, 0], ["Ir", "1d", 0.5, 0, 0.5]], "relaxed_in": "r²SCAN", "starting_structure": "a calculated one from the Alexandria database"}, "ground_state": {"method": "r²SCAN", "program": "dft", "energy_above_hull_meV_per_atom": 52, "magnetic_order": "none"}, "notes_on_the_results": {"notes": ["At Ir, a coarser mesh of k-points changes the gradient by 9%.", "By Löwdin's projections in the DFT code, Ir's d orbitals hold 7.88 electrons, and dxy + dx²−y² − (dxz + dyz)/2 − dz² is +0.01, with z along the axis of Vzz. These counts move charge from anions to cations, so they compare only between sites with like neighbours, and to about 0.03 electron. A positive imbalance makes Vzz more positive, but uneven p orbitals, which aren't counted, often outweigh it.", "The gradient at Ir is less sure than the known error says.", "At Nb, Mo and Rh, a coarser mesh of k-points may change the gradient by up to a quarter, or by 0.04 × 10²¹ V/m² where it is small.", "Where the asymmetry is near 1, Vzz's sign and axis say little."]}, "run_times": {"this_property": ["r²SCAN single point with electric field gradients (4 atoms, 16,000 k-points): 5.2 min on 4 vCPUs (Intel Xeon).", "r²SCAN single point with electric field gradients on a coarser k-mesh as a check (4 atoms, 6,300 k-points): 2.4 min on 4 vCPUs (Intel Xeon).", "r²SCAN single point (4 atoms, 3,456 k-points): 41 s on 4 vCPUs (AMD EPYC).", "Together these used 33 vCPU-minutes."]}}